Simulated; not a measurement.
{"formula": "MgNi2(PO4)2", "space_group": "C2/c", "property": "magnetic ground state among collinear orders", "method": {"name": "r²SCAN+U (U = 2.4 eV on Ni)", "program": "dft", "known_error": "On oxides and halides with a U in our tests, it told rightly whether a magnet has a net moment or is an antiferromagnet in 158 of 184, missed measured ordered moments by 0.3 μB on average, and gave an order to 10 of 11 that really have none. Its competing phases and elements may have used any of our builds. Put on one zero, their energies agreed within 0.13 meV per atom in nine of ten, but about one magnetic run in fifty ended in another state."}, "notes": ["The moments are spins alone, and a site's is that within a sphere whose radius is about 0.4 of its atom's shortest bond.", "A label such as Ni1 counts that element's sites, in the structure's order.", "In our tests on oxides of divalent Mn or Ni, the gap in r²SCAN with a U was mostly too narrow, by up to 1.8 eV."], "caution": "Some of these results are doubtful; see the notes after them.", "structure": {"cell": {"a": 15.825, "b": 4.767, "c": 16.877, "beta": 117.7}, "sites": [["Mg", "8f", 0.1686, 0.1596, 0.1605], ["Ni", "4c", 0.25, 0.25, 0], ["Ni", "4e", 0, 0.099, 0.25], ["Ni", "8f", 0.0902, 0.1932, 0.4623], ["P", "8f", 0.0234, 0.3005, 0.6168], ["P", "8f", 0.218, 0.2168, 0.3677], ["O", "8f", 0.0398, 0.3775, 0.1204], ["O", "8f", 0.065, 0.1685, 0.7098], ["O", "8f", 0.0846, 0.2445, 0.9407], ["O", "8f", 0.0784, 0.1546, 0.5732], ["O", "8f", 0.1148, 0.2245, 0.3544], ["O", "8f", 0.2255, 0.3336, 0.2868], ["O", "8f", 0.2249, 0.0943, 0.5499], ["O", "8f", 0.2402, 0.4191, 0.1092]], "relaxed_in": "r²SCAN+U (U = 2.4 eV on Ni)", "starting_structure": "a calculated one from the Materials Project"}, "values": {"magnetic_order": "antiferromagnetic", "kind_of_order_is_decided_in_this_method": true, "net_moment_μB_per_formula_unit": 0.0, "site_moments_μB": {"Ni1": [1.72, -1.72], "Ni2": [1.67, -1.67], "Ni3": [1.69, -1.69], "O2": [0.04, -0.04], "O3": [0.05, -0.05], "O4": [0.03, -0.03], "O5": [0.04, -0.04], "O7": [0.05, -0.05]}, "list_of_orders": [{"order": "the ground state's order (spins opposed in none of the Ni1–Ni3 pairs at 3.13 Å, none of the Ni2–Ni3 pairs at 3.21 Å, all of the Ni1–Ni3 pairs at 3.51 Å and half of the Ni3–Ni3 pairs at 4.07 Å)", "energy_meV_per_magnetic_atom": -5.7}, {"order": "spins opposed in none of the Ni1–Ni3 pairs at 3.13 Å, all of the Ni2–Ni3 pairs at 3.21 Å, all of the Ni1–Ni3 pairs at 3.51 Å and half of the Ni3–Ni3 pairs at 4.07 Å", "energy_meV_per_magnetic_atom": -3.1}, {"order": "spins opposed in none of the Ni1–Ni3 pairs at 3.13 Å, all of the Ni2–Ni3 pairs at 3.21 Å, none of the Ni1–Ni3 pairs at 3.51 Å and none of the Ni3–Ni3 pairs at 4.07 Å", "energy_meV_per_magnetic_atom": -2.5}, {"order": "spins opposed in all of the Ni1–Ni3 pairs at 3.13 Å, all of the Ni2–Ni3 pairs at 3.21 Å, all of the Ni1–Ni3 pairs at 3.51 Å and none of the Ni3–Ni3 pairs at 4.07 Å", "energy_meV_per_magnetic_atom": -0.6}, {"order": "parallel spins", "energy_meV_per_magnetic_atom": 0}]}, "ground_state": {"method": "r²SCAN+U", "program": "dft", "energy_above_hull_meV_per_atom": 37}, "notes_on_the_results": {"notes": ["By their coarse meshes of k-points, the list's energies can be several meV off.", "The crystal's relaxation moved far from the starting structure.", "Spins are parallel out to 3.21 Å, and opposed in all of the Ni1–Ni3 pairs at 3.51 Å and in half of the Ni3–Ni3 pairs at 4.07 Å.", "This is the lowest state found from 51 collinear starts. The list's distances and energies, per Ni, are from rougher runs with fewer k-points, on the structure relaxed from parallel spins. With the full k-points, and relaxed only where that promised a gain, this state lies 5.7 meV per Ni below parallel spins. Relaxing this order promised next to no gain, so its structure is the one to which the parallel start relaxed. The list leaves out further states, from −1.8 up.", "The electrons with a U may settle in several states, and this is the lowest that a search found in this cell."]}}